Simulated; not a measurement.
{"formula": "La3Y12Sc", "space_group": "P4/mmm", "property": "orbital make-up of the electronic states", "method": {"name": "r²SCAN, with Löwdin's projections of the states", "program": "our DFT code", "known_error": "In our tests on 61 crystals, our DFT code and VASP agreed within 0.05 eV on a centre and 1 point on a share nine times in ten, but another choice of orbitals often changes a share by 10 to 60% of itself, and typically moves a centre by 0.1 eV, or by 0.3 for an early metal's d and 0.7 for a metal's p."}, "notes": ["Our DFT code projects the states on free atoms' orbitals, made orthogonal by Löwdin's method, and our own script averages over energy, so counts and shares are approximate.", "The remaining notes are on the crystal's structure and ground state.", "r²SCAN can give a metal moments that are too large, or that the real one lacks, and can choose the wrong order."], "structure": {"cell": {"a": 5.093, "c": 20.918}, "sites": [["La", "1a", 0, 0, 0], ["La", "2g", 0, 0, 0.2537], ["Y", "1c", 0.5, 0.5, 0], ["Y", "1d", 0.5, 0.5, 0.5], ["Y", "2h", 0.5, 0.5, 0.2555], ["Y", "4i", 0, 0.5, 0.1272], ["Y", "4i", 0, 0.5, 0.3808], ["Sc", "1b", 0, 0, 0.5]], "relaxed_in": "r²SCAN", "starting_structure": "a calculated one from the Alexandria database"}, "values": {"filled_shells": null, "shares_at_the_fermi_level_percent": null}, "ground_state": {"method": "r²SCAN", "program": "our DFT code", "energy_above_hull_meV_per_atom": 41, "magnetic_order": "antiferromagnetic"}, "notes_on_the_results": {"notes": ["A run for this analysis departs from the ground state's: the energy differs by over 25 meV per atom and a moment differs by 0.86 μB. So one of the two isn't converged, or they are in different states. For that reason its figures, which follow, don't count as the crystal's values. Filled states per atom, of the shells that this analysis covers, with their centre, and in brackets their mean energies around the 10% and the 90% mark: La 5d, 2.6 electrons at −0.92 eV (−1.97 to −0.17); La 4f, 0.1 electrons at −0.35 eV (−1.13 to −0.03); Y 4d, 2.0 electrons at −0.80 eV (−1.91 to −0.12); Sc 3d, 1.6 electrons at −0.62 eV (−1.66 to −0.09). Energies are from the Fermi level, and states are counted down to −12 eV, or −17 for La 5d, Y 4d and Sc 3d. A shell may have gaps between its marks, and a little weight in a distant band can pull either one far out. The d shells of La, Y and Sc are wide enough to take in part of their neighbours' states, so their counts can be too high. The f shell of La is empty in the free atom, so what is counted in it is mixed in from other states, and depends much on the projection.", "A run for this analysis departs from the ground state's: the energy differs by over 25 meV per atom and a moment differs by 0.86 μB. So one of the two isn't converged, or they are in different states. For that reason its figures, which follow, don't count as the crystal's values. States at the Fermi level, per eV and per atom of each element: La 5d 0.595, La 4f 0.105, Y 4d 0.678 and Sc 3d 0.646. So the states there are 14% La 5d, 3% La 4f, 66% Y 4d, 5% Sc 3d and 12% in other orbitals. The d shells of La, Y and Sc are wide enough to take in part of their neighbours' states, so their shares can be too high. All the states, of both spins, per eV and atom: 0.771 at the Fermi level. Below it they average 1.758 over 0.3 eV and 1.288 over 1.5 eV, and above it 1.551 and 1.611. Averaged over about 0.1 eV, the curve that gives those means has 1.904 at its own Fermi level, so the figures at the Fermi level depend much on how the states are smeared and sampled. Within 1.5 eV of the Fermi level, and averaged over about 0.1 eV, that density is highest (1.93) at +1.05 eV. It is lowest (0.88) at −1.15 eV."]}, "run_times": {"this_property": ["Our DFT code, r²SCAN single point with density of states, 4 runs (32 atoms, 10×10×10 k-mesh for the density of states, spin-polarised): from 9.7 min (5×5×5 k-mesh) to 68 min (8×8×8 k-mesh) on 16 vCPUs (AMD EPYC), summing to 2.4 h."]}}